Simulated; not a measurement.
{"formula": "AlO(OH)", "space_group": "Pnma", "property": "orbital make-up of the electronic states", "method": {"name": "r²SCAN, with Löwdin's projections of the states", "program": "our DFT code", "known_error": "In our tests on 61 crystals, our DFT code and VASP agreed within 0.05 eV on a centre and 1 point on a share nine times in ten, but another choice of orbitals often changes a share by 10 to 60% of itself, and typically moves a centre by 0.1 eV, or by 0.3 for an early metal's d and 0.7 for a metal's p."}, "notes": ["Our DFT code projects the states on free atoms' orbitals, made orthogonal by Löwdin's method, and our own script averages over energy, so counts and shares are approximate.", "A shell's centre is the mean energy of the middle 80% of its filled states, over all its element's atoms, and its marks are the means around their 10% and 90% points. Its count includes its share of the bonds, so a formally empty shell has one too.", "What a shell has below the lowest energy that is counted, as in the 2s bands of N, O and F, is left out, so its count can be short.", "Energies are from the valence-band top, and states are counted down to −12 eV. A shell may have gaps between its marks, so its centre is a mean and needn't be a level. Weight in a distant band can pull a mark far out, and the centre too.", "The shares of the highest filled and the lowest empty state are means over any states that are degenerate with them. Those within 0.3 eV can differ, since a flatter band nearby can outweigh that state.", "The remaining notes are on the crystal's structure and ground state.", "The gap in r²SCAN is typically 20 to 30% too narrow, by our tests."], "caution": "Some of these results are doubtful; see the notes after them.", "values": {"filled_shells": {"Al 3p": {"electrons_per_atom": 0.7, "centre_eV": -3.84, "lower_mark_eV": -6.9, "upper_mark_eV": -1.8}, "O 2p": {"electrons_per_atom": 5.1, "centre_eV": -2.93, "lower_mark_eV": -6.6, "upper_mark_eV": -0.7}, "H 1s": {"electrons_per_atom": 0.4, "centre_eV": -6.49, "lower_mark_eV": -8.0, "upper_mark_eV": -3.4}}, "shares_within_0.3_eV_of_the_valence_band_top_percent": {"O 2p": 98, "the rest": 1}, "shares_within_0.3_eV_of_the_conduction_band_bottom_percent": {"H 1s": 19, "Al 3p": 4, "O 2p": 3, "the rest": 75}, "shares_of_the_highest_filled_state_percent": {"O 2p": 98, "H 1s": 1, "the rest": 1}, "shares_of_the_lowest_empty_state_percent": {"H 1s": 20, "O 2p": 1, "the rest": 79}}, "structure": {"cell": {"a": 9.417, "b": 2.843, "c": 4.398}, "sites": [["Al", "4c", 0.1443, 0.25, 0.0466], ["O", "4c", 0.3014, 0.25, 0.7901], ["O", "4c", 0.4462, 0.25, 0.3035], ["H", "4c", 0.4114, 0.25, 0.0899]], "relaxed_in": "r²SCAN", "starting_structure": "a measured one from the Crystallography Open Database"}, "ground_state": {"method": "r²SCAN", "program": "our DFT code", "energy_above_hull_meV_per_atom": 0, "magnetic_order": "none"}, "notes_on_the_results": {"notes": ["The rest of the states lies in shells that aren't named, such as most elements' outer s, or in no orbital, as between the atoms. At the conduction-band bottom it is so large that the named shells are a poor description."]}, "run_times": {"this_property": ["Our DFT code, r²SCAN single point with density of states (16 atoms, 162 k-points, 1,482-point k-mesh for the density of states): 9 s on 16 vCPUs (AMD EPYC)."]}}